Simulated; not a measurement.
{"formula": "HfFePtAl", "space_group": "F-43m", "property": "plasma frequency and Fermi velocity", "method": {"name": "r²SCAN", "program": "The DFT code and BoltzTraP2 26.3.1", "known_error": "In our tests on 28 metals, its plasma frequencies missed the measured ones by 13% in the median and were mostly too high, most of all in the magnets Fe and FeSn, at 1.7 and 2.6 times the measured."}, "notes": ["BoltzTraP2 interpolated the bands from 396 irreducible k-points. The sums over the Fermi surface are at 300 K, without spin–orbit coupling, averaged over magnetic domains. The plasma frequency is Drude's, unscreened. All electrons are taken to have one mean free path λ, which isn't calculated. Correlations that make electrons heavier are left out.", "These are the figures of the magnetic order that is given, and can change much with that order.", "The remaining notes are on the crystal's structure and ground state.", "r²SCAN puts the magnetic metals Cr, Fe and Co too low in energy beside many of their compounds, so one that has been made can seem unstable, most of all where that element is among its competing phases.", "r²SCAN can give a metal moments that are too large, or that the real one lacks, and can choose the wrong order."], "caution": "The crystal's structure or ground state is in some doubt; see the notes after the results.", "structure": {"cell": {"a": 6.252}, "sites": [["Hf", "4a", 0, 0, 0], ["Fe", "4c", 0.25, 0.25, 0.25], ["Pt", "4d", 0.75, 0.75, 0.75], ["Al", "4b", 0.5, 0.5, 0.5]], "relaxed_in": "r²SCAN", "starting_structure": "a calculated one from the Open Quantum Materials Database"}, "values": {"plasma_frequency_eV": 3.32, "rms_fermi_velocity_1e5_m_per_s": 4.48, "resistivity_times_mean_free_path_1e-16_ohm_m2": 20.7}, "ground_state": {"method": "r²SCAN", "program": "dft", "energy_above_hull_meV_per_atom": 114, "magnetic_order": "antiferromagnetic"}, "notes_on_the_results": {"notes": ["On their own k-mesh, these sums have 0.32 states per eV and atom at the Fermi level.", "The remaining notes are on the crystal's structure and ground state.", "In its magnetic order, a distortion strains the crystal by up to 0.2%, which is averaged out in the structure that is given."]}, "run_times": {"this_property": ["r²SCAN single point with band energies, 5 runs (8 atoms, 720 k-points, spin-polarised): from 36 s (bands at 72 k-points) to 69 s (bands at 396 k-points) on 16 vCPUs (Intel Xeon), summing to 4.8 min.", "BoltzTraP2, band interpolation and Boltzmann transport, 3 runs (8 atoms, 10 bands): from 5 s (72 irreducible k-points) to 6 s (396 irreducible k-points) on 4 vCPUs (AMD EPYC), summing to 16 s.", "Together these used 78 vCPU-minutes."]}}